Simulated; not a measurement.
{"formula": "RbKTcCl6", "space_group": "P-31c", "property": "magnetic ground state among collinear orders", "method": {"name": "r²SCAN+rVV10", "program": "dft", "known_error": "On insulators without a U in our tests, it told rightly whether a magnet has a net moment or is an antiferromagnet in 124 of 135, missed measured ordered moments by 0.4 μB on average, and gave an order to 9 of 22 that really have none. Its competing phases and elements may have used any of our builds. Put on one zero, their energies agreed within 0.13 meV per atom in nine of ten, but about one magnetic run in fifty ended in another state."}, "notes": ["The moments are spins alone, and a site's is that within a sphere whose radius is about 0.4 of its atom's shortest bond. That holds only a third to three quarters of a 4d or 5d ion's spin.", "Without a U, the gap in r²SCAN+rVV10 of a compound with moments on an open d shell can be several times too narrow."], "caution": "Some of these results are doubtful; see the notes after them.", "structure": {"cell": {"a": 7.498, "c": 11.516}, "sites": [["Rb", "2b", 0, 0, 0], ["K", "2c", "1/3", "2/3", 0.25], ["Tc", "2d", "2/3", "1/3", 0.25], ["Cl", "12i", 0.0741, 0.4116, 0.6312]], "relaxed_in": "r²SCAN+rVV10", "starting_structure": "a calculated one from the Alexandria database"}, "values": {"magnetic_order": "antiferromagnetic", "kind_of_order_is_decided_in_this_method": true, "net_moment_μB_per_formula_unit": 0.0, "site_moments_μB": {"Tc": [2.07, -2.07], "Cl": [0.04, -0.04]}, "list_of_orders": [{"order": "the ground state's order (spins opposed in 2/3 of the Tc–Tc pairs at 7.20 Å and 2/3 at 7.50 Å)", "energy_meV_per_magnetic_atom": -1.3}, {"order": "spins opposed in half of the Tc–Tc pairs at 7.20 Å and 2/3 at 7.50 Å", "energy_meV_per_magnetic_atom": -1.2}, {"order": "spins opposed in all of the Tc–Tc pairs at 7.20 Å and none at 7.50 Å", "energy_meV_per_magnetic_atom": -1.1}, {"order": "spins opposed in 1/3 of the Tc–Tc pairs at 7.20 Å and 2/3 at 7.50 Å", "energy_meV_per_magnetic_atom": -1.0}, {"order": "parallel spins", "energy_meV_per_magnetic_atom": 0}]}, "ground_state": {"method": "r²SCAN+rVV10", "program": "dft", "energy_above_hull_meV_per_atom": 93}, "notes_on_the_results": {"notes": ["By their coarse meshes of k-points, the list's energies can be several meV off.", "Spins are opposed in 2/3 of the Tc–Tc pairs at 7.20 Å and in 2/3 at 7.50 Å. The spins form alternating (110) layers, 3.7 Å apart. With its spins parallel, the net moment is 3.00 μB per formula unit, which counts the spin outside the spheres too. The spins lie 7.2 Å or more apart and hardly couple, so they would be paramagnetic at all but the lowest temperatures.", "This is the lowest state found from 12 collinear starts. The list's distances and energies, per Tc, are from rougher runs with fewer k-points, on the structure relaxed from parallel spins. With the full k-points, and relaxed only where that promised a gain, this state lies 1.4 meV per Tc below parallel spins. Relaxing this order promised next to no gain, so its structure is the one to which the parallel start relaxed. The list leaves out further states, from −0.6 up."]}}